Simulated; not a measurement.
{"title": "On MgCl₂(10-14), one Mg atom takes 2 acac in exchange for the surface's halide", "sort": "ligand exchange", "process": "A model of a step in thermal atomic layer etching. Materials and reagents are varied systematically, so this pair needn't be a known or workable etch.", "surface": "MgCl₂(10-14). The reacting atom is one of the top Mg atoms, chosen for its low coordination. It starts with 5 Cl as neighbours, of which no Cl is terminal.", "notation": "Each energy is that of its equation's right side less the left, so it's negative where energy is released. What isn't in square brackets is a gas. acac is acetylacetonate.", "series": [{"series": "On chlorides, heavier halides and chlorinated surfaces, a metal atom takes 2 acac in exchange for the surface's halide", "what_changes": "the surface", "here": "MgCl₂(10-14)"}, {"series": "On the (10-14) face of a dichloride of the CdCl₂ type, a metal atom takes 2 acac in exchange for the surface's halide", "what_changes": "the compound", "here": "MgCl₂"}, {"series": "On MgCl₂(10-14), one Mg atom takes 2 of an anionic ligand in exchange for the surface's halide", "what_changes": "the ligand", "here": "acac"}, {"series": "On MgCl₂(10-14), one Mg atom takes one acac after another", "what_changes": "their number", "here": 2}, {"series": "On chlorides, heavier halides and chlorinated surfaces, a metal atom takes as many acac as its valence", "what_changes": "the surface", "here": "MgCl₂(10-14)"}], "method": {"slab": "The slab was cut from the crystal, at r²SCAN+rVV10's lattice, as a stoichiometric and nonpolar one whose ending the learned potential PET-MAD chose. Both its sides were relaxed in r²SCAN+rVV10 before its lowest atoms were held. For this record DFT relaxed all but the 18 held atoms of the slab's 72 (Mg₂₄Cl₄₈), in a periodic cell of 13.03 by 13.03 Å at 113° (1.56 nm²) that is 27.5 Å high.", "dft": "Plane-wave PAW DFT in our DFT code, with a cutoff of 570 eV (around which the plane waves fade out), the Γ point alone, Gaussian smearing of 0.02 eV and a dipole correction. Each gas is one molecule in a box, at the same cutoff. Structures were converged on r²SCAN+rVV10's own forces, to 0.03 eV/Å unless a doubt says otherwise, by our optimiser, in which a learned potential only chooses the next point. Each energy is then a single point with a search for lower electronic states, magnetic ones included. The values in HSE06-D3(BJ), rev-vdW-DF2, RPBE and ωB97M-V are such single points on r²SCAN+rVV10's structures, and not those methods' own minima or saddles. RPBE has no dispersion term, so can put a state that dispersion binds, as it does a large adsorbed molecule, far too high.", "search": "Each changed surface was searched with the potential PET-MAD-S 1.6, learned from r²SCAN without spin, with D3(BJ) added, in 144 to 480 relaxations from random starts, short hot dynamics, ligands placed anew and hops of anions. Only forms in which every ligand is whole and bonded to the reacting atom, and no other metal atom has moved by over 1.6 Å, were counted. Those counts include a deeper search, from new starts and with more moves of anions, for the surface with 2 acac on its Mg atom and 2 Cl fewer and the surface without its Mg atom and 2 Cl. The vacancy was also searched without the limit on moves, which gained 0.1 eV at most. Molecules' shapes and spins were searched with the learned potential OrbMol-v2. DFT relaxed the lowest one or few of each, and its own lowest is given. A lower form may exist.", "crystal": "The bulk crystal is MgCl₂ in the space group R-3m, relaxed in r²SCAN+rVV10, with a 7×7×7 mesh of k-points."}, "known_errors": ["This sort missed our check against the temperatures at which chlorosilanes and TiCl₄ begin to etch fluoride powders, which tests only an order. Over 17 cases, the energy of an atom's whole removal from one flat face in r²SCAN+rVV10 put 28 of 38 like pairs (74%) in the measured order, where the mark was 75% and chance gives 50%. Those cases rest on seven slabs, and no other ligand or sort of surface was tested.", "A search with twice the effort and another seed led DFT to a form of one of the changed surfaces over 0.1 eV lower in 11 of 46 repeated cases (by up to 1.33 eV). Those repeats were made without any deeper search. On halides, slabs with 1.5 to 2.1 times the atoms changed 12 cases' energies by 0.076 eV on average (2.1% of their mean size), and by at most 0.22. VASP, on the same structures and where it found the same total moments, changed 26 cases' energies by 0.035 eV on average (1.3% of their mean size), and by at most 0.18. A finer k-mesh changed 24 cases' energies by 0.007 eV on average (0.2% of their mean size), and by at most 0.08.", "With two or more ligands on the atom, one search alone can miss a far lower form. ", "Molecules and crystals passed our check of the changes between like cases, against measured or tabulated enthalpies, which include the vibrations that these energies lack. r²SCAN+rVV10's mean errors, with their shares of the enthalpies' mean size, were 0.17 eV (5%) for 19 sublimations of halides, 0.10 eV (9%) for 13 gaseous dimers and adducts, 0.31 eV (33%) for 9 gas reactions that each exchange two to four F for Cl (half of it from InF₃ alone) and 0.33 eV (35%) for 4 reactions that form gaseous acetylacetonates. In the first two groups its values mostly lie above the enthalpies. On r²SCAN+rVV10's structures the four shares were 4, 8, 50 and 52% in HSE06-D3(BJ); 11, 10, 39 and 46% in rev-vdW-DF2; 43, 42, 41 and 53% in RPBE; 4, 5, 35 and 24% in ωB97M-V.", "Energies are electronic ones, extrapolated to no smearing, with no zero-point, thermal or entropy terms and no spin–orbit coupling. They hold for this slab and coverage, and the slab's size wasn't varied for this case.", "These are differences between minima. No barrier was calculated, nor any decomposition of the ligands, and each gas is the one written molecule, though some would condense or form larger ones."], "values": [{"quantity": "energy to take up the last ligand from its acid", "definition": "[the surface with 1 acac on its Mg atom and 1 Cl fewer] + Hacac → [the surface with 2 acac on its Mg atom and 2 Cl fewer] + HCl", "eV": {"r²SCAN+rVV10": -0.26, "HSE06-D3(BJ)": -0.18, "rev-vdW-DF2": -0.2, "RPBE": 0.62, "ωB97M-V": -0.35}, "agreement": "The 4 methods with dispersion agree on the sign, and span 0.17 eV, or 65% of r²SCAN+rVV10's value. RPBE, without dispersion, has the opposite sign to r²SCAN+rVV10."}, {"quantity": "energy for the atom to leave with its ligands", "definition": "[the surface with 2 acac on its Mg atom and 2 Cl fewer] → [the surface without its Mg atom and 2 Cl] + Mg(acac)₂", "eV": {"r²SCAN+rVV10": 2.6, "HSE06-D3(BJ)": 2.63, "rev-vdW-DF2": 2.29, "RPBE": 0.13, "ωB97M-V": 2.76}, "agreement": "The 4 methods with dispersion agree on the sign, and span 0.47 eV, or 18% of r²SCAN+rVV10's value. RPBE, without dispersion, has the same sign as r²SCAN+rVV10."}, {"quantity": "energy for the atom to leave as its plain halide", "definition": "[the starting surface] → [the surface without its Mg atom and 2 Cl] + MgCl₂", "eV": {"r²SCAN+rVV10": 3.39, "HSE06-D3(BJ)": 3.48, "rev-vdW-DF2": 3.07, "RPBE": 1.98, "ωB97M-V": 3.39}, "agreement": "The 4 methods with dispersion agree on the sign, and span 0.41 eV, or 12% of r²SCAN+rVV10's value. RPBE, without dispersion, has the same sign as r²SCAN+rVV10."}, {"quantity": "energy of the whole removal from this site", "definition": "[the starting surface] + 2 Hacac → [the surface without its Mg atom and 2 Cl] + Mg(acac)₂ + 2 HCl", "eV": {"r²SCAN+rVV10": 2.21, "HSE06-D3(BJ)": 2.37, "rev-vdW-DF2": 2.0, "RPBE": 1.12, "ωB97M-V": 2.18}, "agreement": "The 4 methods with dispersion agree on the sign, and span 0.37 eV, or 17% of r²SCAN+rVV10's value. RPBE, without dispersion, has the same sign as r²SCAN+rVV10."}, {"quantity": "energy of the whole removal from the bulk crystal", "definition": "[one Mg atom's share of the bulk crystal] + 2 Hacac → Mg(acac)₂ + 2 HCl", "eV": {"r²SCAN+rVV10": 1.54, "HSE06-D3(BJ)": 1.68, "rev-vdW-DF2": 1.35, "RPBE": 0.66, "ωB97M-V": 1.48}, "agreement": "The 4 methods with dispersion agree on the sign, and span 0.33 eV, or 21% of r²SCAN+rVV10's value. RPBE, without dispersion, has the same sign as r²SCAN+rVV10."}], "states": {"about": "All of these are r²SCAN+rVV10's, unless a key names another method. An atom's number is its place in the cell, and a bonded neighbour is any atom within about 1.3 times the sum of the covalent radii. A slab's gap and edges are those of the whole thin slab at its k-points, surface states and underside included, so they aren't the material's own. Where a molecule has no bound empty level, its LUMO is a state of its box. The dipole is the whole cell's, and is positive where its positive end is on top. Numbers differ from state to state. Positions are those of the reacting atom, its ligands and their bonded neighbours, or of the atoms around a vacancy, with the vacuum along +z.", "each": [{"state": "the starting surface", "formula": "Mg₂₄Cl₄₈", "bonded_neighbours_Å": {"Mg24": "Cl66 2.39, Cl61 2.39, Cl48 2.44, Cl58 2.56, Cl59 2.56"}, "bonds_that_tie_it_to_the_surface_Å": {"Mg24": [2.39, 2.39, 2.44, 2.56, 2.56]}, "bader_charges_e": {"Mg24": 1.74}, "gap_eV": {"r²SCAN+rVV10": 6.11, "HSE06-D3(BJ)": 6.69}, "band_edges_from_the_vacuum_eV": {"r²SCAN+rVV10": {"highest_filled": -7.84, "lowest_empty": -1.73}, "HSE06-D3(BJ)": {"highest_filled": -8.43, "lowest_empty": -1.74}}, "dipole_e_Å": 0.01, "positions_Å": "Mg24 9.83 1.74 13.87; Cl48 9.98 1.96 11.45; Cl58 9.31 4.24 13.98; Cl59 12.34 2.24 13.98; Cl61 10.53 -0.49 14.39; Cl66 7.51 1.51 14.39"}, {"state": "the surface with 1 acac on its Mg atom and 1 Cl fewer", "formula": "Mg₂₄C₅H₇O₂Cl₄₇", "other_starts_relaxed_by_dft_lie_higher_by_eV": [0.0, 0.3, 0.35], "bonded_neighbours_Å": {"Mg24": "O72 2.04, Cl61 2.41, Cl48 2.43, Cl58 2.49, Cl59 2.60"}, "bonds_that_tie_it_to_the_surface_Å": {"Mg24": [2.41, 2.43, 2.49, 2.6]}, "ligands'_bonds_to_metal_atoms_Å": ["acac: O72–Mg23 2.14, O72–Mg24 2.04, O78–Mg23 1.97"], "rise_from_its_starting_place_Å": 0.08, "bader_charges_e": {"Mg24": 1.75, "O72": -1.39, "O78": -1.3, "sum over the ligands": -0.89}, "gap_eV": {"r²SCAN+rVV10": 3.85, "HSE06-D3(BJ)": 4.69}, "dipole_e_Å": 0.52}, {"state": "the surface with 2 acac on its Mg atom and 2 Cl fewer", "formula": "Mg₂₄C₁₀H₁₄O₄Cl₄₆", "other_starts_relaxed_by_dft_lie_higher_by_eV": [0.23, 0.27, 0.31], "bonded_neighbours_Å": {"Mg24": "O77 1.94, O91 2.05, O85 2.09, Cl60 2.49, Cl58 2.54, Cl48 2.62"}, "bonds_that_tie_it_to_the_surface_Å": {"Mg24": [2.49, 2.54, 2.62]}, "ligands'_bonds_to_metal_atoms_Å": ["acac: O71–Mg15 1.93, O77–Mg24 1.94", "acac: O85–Mg23 2.09, O85–Mg24 2.09, O91–Mg15 2.18, O91–Mg24 2.05"], "rise_from_its_starting_place_Å": 0.41, "bader_charges_e": {"Mg24": 1.76, "O71": -1.35, "O77": -1.34, "O85": -1.38, "O91": -1.35, "sum over the ligands": -1.78}, "gap_eV": {"r²SCAN+rVV10": 2.84, "HSE06-D3(BJ)": 3.66}, "band_edges_from_the_vacuum_eV": {"r²SCAN+rVV10": {"highest_filled": -5.6, "lowest_empty": -2.76}, "HSE06-D3(BJ)": {"highest_filled": -6.05, "lowest_empty": -2.38}}, "dipole_e_Å": 0.6, "positions_Å": "Mg15 12.72 -0.01 14.27; Mg23 7.03 3.62 13.88; Mg24 10.10 2.12 14.28; Cl48 9.99 2.06 11.66; Cl58 9.31 4.52 14.00; Cl60 12.53 2.51 13.92; O71 12.70 0.38 16.15; C72 13.08 1.17 17.07; C73 14.44 0.91 17.66; C74 12.35 2.26 17.56; C75 11.11 2.75 17.10; C76 10.58 4.02 17.71; O77 10.40 2.23 16.20; H78 14.64 1.49 18.55; H79 15.19 1.15 16.90; H80 14.54 -0.16 17.87; H81 12.81 2.83 18.35; H82 11.15 4.36 18.58; H83 9.53 3.88 17.99; H84 10.60 4.81 16.95; O85 8.03 1.86 14.41; C86 7.66 0.81 15.10; C87 6.29 0.86 15.69; C88 8.45 -0.30 15.35; C89 9.78 -0.61 15.01; C90 10.39 -1.84 15.60; O91 10.54 0.12 14.27; H92 6.08 -0.02 16.29; H93 5.54 0.93 14.90; H94 6.19 1.75 16.31; H95 7.97 -1.05 15.96; H96 11.21 -1.53 16.25; H97 10.82 -2.46 14.81; H98 9.67 -2.42 16.17"}, {"state": "Hacac", "formula": "C₅H₈O₂", "bonded_neighbours_Å": {"H1": "O8 1.03"}, "bader_charges_e": {"H1": 0.65, "O8": -1.2}}, {"state": "HCl", "formula": "HCl", "bonded_neighbours_Å": {"H1": "Cl2 1.28"}, "bader_charges_e": {"H1": 0.29, "Cl2": -0.29}}, {"state": "the surface without its Mg atom and 2 Cl", "formula": "Mg₂₃Cl₄₆", "bonded_neighbours_Å": {"Cl46": "Mg20 2.39, Mg17 2.39", "Cl63": "Mg23 2.30, Mg17 2.50", "Cl57": "Mg15 2.29, Mg20 2.50", "Mg17": "Cl46 2.39, Cl63 2.50, Cl49 2.51, Cl56 2.58, Cl44 2.59, Cl32 2.61", "Mg23": "Cl63 2.30, Cl62 2.34, Cl56 2.39, Cl54 2.40", "Mg15": "Cl57 2.29, Cl59 2.34, Cl47 2.39, Cl58 2.40", "Cl56": "Mg23 2.39, Mg14 2.50, Mg17 2.58", "Mg14": "Cl44 2.46, Cl31 2.47, Cl40 2.47, Cl56 2.50, Cl41 2.53, Cl54 2.54"}, "gap_eV": {"r²SCAN+rVV10": 5.61, "HSE06-D3(BJ)": 6.21}, "dipole_e_Å": 0.23, "positions_Å": "Mg14 6.40 6.47 11.41; Mg15 13.34 -0.01 13.90; Mg17 9.42 4.27 11.63; Mg23 6.79 4.21 13.86; Cl46 9.98 1.95 11.47; Cl56 6.86 4.01 11.48; Cl57 12.39 2.07 14.11; Cl63 9.07 4.16 14.10"}, {"state": "Mg(acac)₂", "formula": "MgC₁₀H₁₄O₄", "bonded_neighbours_Å": {"Mg1": "O16 1.94, O8 1.94, O2 1.94, O22 1.94"}, "bader_charges_e": {"Mg1": 1.77, "O2": -1.32, "O8": -1.32, "O16": -1.32, "O22": -1.32}, "homo_lumo_gap_eV": {"r²SCAN+rVV10": 3.78, "HSE06-D3(BJ)": 4.59}, "positions_Å": "Mg1 8.90 10.74 9.67; O2 10.53 11.62 10.24; C3 10.73 12.88 10.27; C4 12.08 13.31 10.77; C5 9.80 13.85 9.88; C6 8.51 13.57 9.39; C7 7.61 14.72 9.01; O8 8.02 12.41 9.25; H9 12.21 14.39 10.76; H10 12.85 12.85 10.15; H11 12.22 12.93 11.78; H12 10.10 14.88 9.95; H13 7.32 14.60 7.96; H14 8.08 15.69 9.15; H15 6.69 14.66 9.60; O16 9.04 9.39 8.28; C17 8.64 8.19 8.37; C18 8.86 7.34 7.15; C19 8.02 7.63 9.49; C20 7.75 8.31 10.69; C21 7.08 7.58 11.82; O22 8.03 9.53 10.91; H23 8.37 7.81 6.29; H24 8.50 6.32 7.27; H25 9.93 7.32 6.93; H26 7.73 6.59 9.44; H27 6.88 6.54 11.59; H28 6.14 8.09 12.05; H29 7.70 7.65 12.71"}, {"state": "MgCl₂", "formula": "MgCl₂", "bonded_neighbours_Å": {"Mg1": "Cl3 2.17, Cl2 2.17"}, "bader_charges_e": {"Mg1": 1.7, "Cl3": -0.85}}]}, "run_times": ["r²SCAN+rVV10 relaxation in our DFT code, with the learned potential PET-MAD choosing the steps, 11 runs (69 to 98 atoms): 32 to 113 s each on 16 vCPUs (AMD EPYC, Intel Xeon).", "r²SCAN+rVV10 single point in our DFT code, with a search for lower electronic states, 11 runs (69 to 98 atoms): 41 to 208 s each on 16 vCPUs (AMD EPYC, Intel Xeon).", "search for low forms with the learned potential PET-MAD and D3(BJ), 7 runs (69 to 98 atoms): 631 to 3,102 s each on 16 vCPUs (AMD EPYC, Intel Xeon).", "search for low forms with the learned potential PET-MAD and D3(BJ) (72 atoms): 711 s on 32 vCPUs (AMD EPYC).", "rev-vdW-DF2 single point in our DFT code, with a search for lower electronic states, 5 runs (69 to 98 atoms): 30 to 62 s each on 16 vCPUs (AMD EPYC).", "RPBE single point in our DFT code, with a search for lower electronic states, 5 runs (69 to 98 atoms): 20 to 32 s each on 16 vCPUs (AMD EPYC).", "HSE06-D3(BJ) single point in our DFT code, with a search for lower electronic states, 3 runs (69 to 72 atoms): 12 to 16 s each on one H200.", "ωB97M-V single point in our DFT code, with a search for lower electronic states, 4 runs (69 to 85 atoms): 26 to 34 s each on one H200.", "HSE06-D3(BJ) single point in our DFT code, with a search for lower electronic states (85 atoms): 16 s on one H100.", "HSE06-D3(BJ) single point in our DFT code, with a search for lower electronic states (98 atoms): 245 s on 16 vCPUs (AMD EPYC).", "ωB97M-V single point in our DFT code, with a search for lower electronic states (98 atoms): 1,821 s on 16 vCPUs (AMD EPYC 9755).", "search for a molecule's low forms with the learned potential OrbMol-v2, 4 runs (2 to 29 atoms): 8 to 202 s each on 8 vCPUs (AMD EPYC).", "r²SCAN+rVV10 relaxation of a molecule in our DFT code, with the learned potential OrbMol-v2 choosing the steps, 4 runs (2 to 29 atoms): 13 to 48 s each on 16 vCPUs (AMD EPYC).", "r²SCAN+rVV10 single point of a molecule in our DFT code, with a search for lower electronic states, 3 runs (2 to 15 atoms): 36 to 48 s each on 8 vCPUs (AMD EPYC).", "rev-vdW-DF2 single point of a molecule in our DFT code, with a search for lower electronic states, 3 runs (2 to 15 atoms): 21 to 30 s each on 8 vCPUs (AMD EPYC).", "RPBE single point of a molecule in our DFT code, with a search for lower electronic states, 3 runs (2 to 15 atoms): 9 to 18 s each on 8 vCPUs (AMD EPYC).", "HSE06-D3(BJ) single point of a molecule in our DFT code, with a search for lower electronic states (15 atoms): 13 s on one H200.", "ωB97M-V single point of a molecule in our DFT code, with a search for lower electronic states (15 atoms): 21 s on one H200.", "HSE06-D3(BJ) single point of a molecule in our DFT code, with a search for lower electronic states, 2 runs (2 to 3 atoms): 17 to 25 s each on 8 vCPUs (AMD EPYC).", "ωB97M-V single point of a molecule in our DFT code, with a search for lower electronic states, 2 runs (2 to 3 atoms): 52 to 60 s each on 8 vCPUs (AMD EPYC).", "r²SCAN+rVV10 single point of a molecule in our DFT code, with a search for lower electronic states (29 atoms): 71 s on 16 vCPUs (AMD EPYC).", "rev-vdW-DF2 single point of a molecule in our DFT code, with a search for lower electronic states (29 atoms): 34 s on 16 vCPUs (AMD EPYC).", "RPBE single point of a molecule in our DFT code, with a search for lower electronic states (29 atoms): 24 s on 16 vCPUs (AMD EPYC).", "HSE06-D3(BJ) single point of a molecule in our DFT code, with a search for lower electronic states (29 atoms): 93 s on 16 vCPUs (Intel Xeon).", "ωB97M-V single point of a molecule in our DFT code, with a search for lower electronic states (29 atoms): 369 s on 16 vCPUs (Intel Xeon).", "r²SCAN+rVV10 single point of the bulk crystal in our DFT code, with a search for lower electronic states (3 atoms): 4 s on 16 vCPUs (AMD EPYC).", "rev-vdW-DF2 single point of the bulk crystal in our DFT code, with a search for lower electronic states (3 atoms): 4 s on 16 vCPUs (AMD EPYC).", "RPBE single point of the bulk crystal in our DFT code, with a search for lower electronic states (3 atoms): 4 s on 16 vCPUs (AMD EPYC).", "HSE06-D3(BJ) single point of the bulk crystal in our DFT code, with a search for lower electronic states (3 atoms): 69 s on 16 vCPUs (AMD EPYC).", "ωB97M-V single point of the bulk crystal in our DFT code, with a search for lower electronic states (3 atoms): 16 s on one H200."]}